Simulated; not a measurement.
{"material": "amorphous Hf₀.₇B₀.₃O₁.₈₅ on GaP", "family": "amorphous insulators on silicon, germanium and other cubic channels", "design": {"channel": "GaP", "host": "Hf", "guest": "B", "share": 0.3, "nitrogen": 0}, "what": "one periodic stack of amorphous Hf₀.₇B₀.₃O₁.₈₅ and GaP(001), with two interfaces", "formula": "Ga48Hf28B12O86P40", "method": "A stack is periodic, with two abrupt interfaces on GaP(001), and has no native oxide, interlayer, hydrogen or fixed charge. Both of the channel's faces end in Ga. The insulator has just enough extra anions to take the electrons of the faces' cut bonds. The insulator was melted and quenched between the faces by the learned potential PET-MAD, with every mass set to 25 u, under restraints that keep the channel whole, its back bonds free of anions, the anions apart and the film unpolarised. Then r²SCAN relaxed it for up to about eight steps at one k-point, with the channel's inner planes held, and lined up the two sides by the potentials at their atoms. The insulator's edges are medians over 6 cells of the glass alone, which PET-MAD quenched and r²SCAN relaxed. They are from PBE0 with 1/ε∞ of exact exchange, in one snapshot of PET-MAD's zero-point and 300 K vibrations. The channel's edges are HSE06's at r²SCAN's lattice, with the valence edge raised as spin–orbit coupling raises r²SCAN's. The code is our DFT code, but for the channel's lattice and spin–orbit shift and the glass's ε∞, which are VASP's.", "check_against_measurements": {"summary": "This method failed its check, against internal photoemission from one group on 12 channels and photoemission from seven groups on silicon. Between channels, a change in the insulator's conduction edge over the channel's valence edge was 0.68 eV off (root mean square), where 0.5 was allowed and predicting no change gives 0.70. A change of insulator was 0.69 eV off for electrons, against 0.64, and 0.87 for holes, against 0.92. Without silica, both were about twice as far off as predicting no change. Against internal photoemission, the conduction edges of insulators other than silica lay 0.5 eV too low on silicon, on average, and 0.5 eV too high on germanium. Barriers for holes were 0.7 eV too high on average, and Al₂O₃'s and HfO₂'s on silicon 0.9 to 2.3 eV too high. Nine of the alloy channels weren't compared, SiGe among them. The channel's gap, which the barrier for electrons subtracts, is unchecked, as are the density, the permittivity and the bonds.", "properties": {}}, "caveats": ["The potential feels no long-range field, and it sets where the ions near the interface end up, and so the interface's dipole. Melting eight pairs again in r²SCAN moved their mean barriers by up to 0.7 eV, and the standard errors leave that out.", "A stack has a gap if r²SCAN gives it over 0.3 eV at its one k-point. The others are averaged in, and the mean is unsound if they are the majority.", "By our own rule, a cell is partly crystallised if its cations' strongest Bragg peak is over half a perfect crystal's. Glassy ones have 0.15 to 0.4 of it, and some lie between.", "The hybrid's gaps of these glasses can miss those of real films by about 2 eV either way. Silica's is 9.9 eV against a measured 8.9 (Afanas'ev and Stesmans, 2000)."], "this_stack": {"electron_barrier_ev": 2.102, "hole_barrier_ev": 2.474, "r2scan_gap_at_one_k_point_ev": 2.416}, "mean_of_all_stacks": {"electron_barrier_ev": 1.856, "hole_barrier_ev": 2.72, "percent_with_a_gap": 100.0}, "partly_crystallised": false, "strongest_bragg_peak_of_the_cations": 0.242, "mean_atom_of_the_channel_faces": {"bonds_to_insulator_anions": 2.0, "bonds_to_insulator_cations": 0.0, "bonds_along_the_face": 0.0, "share_with_under_four_bonds": 0.0}, "largest_force_left_ev_angstrom": 0.044, "quench_ps": 13.8, "structure_from_learned_potential": {"lattice_angstrom": [[10.9, 0.0, 0.0], [0.0, 10.9, 0.0], [0.0, 0.0, 29.133]], "sites_fractional": [["Ga", 0.9725, 0.9646, 0.4725], ["Ga", 0.2602, 0.2513, 0.4685], ["Ga", 0.9889, 0.4785, 0.4633], ["Ga", 0.2741, 0.7704, 0.4699], ["Ga", 0.5045, 0.0044, 0.4629], ["Ga", 0.717, 0.2112, 0.4729], ["Ga", 0.5389, 0.5365, 0.4624], ["Ga", 0.757, 0.7579, 0.4639], ["P", 0.1261, 0.3635, 0.4202], ["P", 0.3753, 0.1258, 0.4191], ["P", 0.1249, 0.8729, 0.4252], ["P", 0.3782, 0.6293, 0.4227], ["P", 0.631, 0.3709, 0.4226], ["P", 0.8707, 0.1158, 0.4269], ["P", 0.628, 0.8772, 0.4182], ["P", 0.8763, 0.6219, 0.4203], ["Ga", 0.9965, 0.2439, 0.3756], ["Ga", 0.2477, 0.9995, 0.3749], ["Ga", 0.0024, 0.7479, 0.3749], ["Ga", 0.2487, 0.4973, 0.3757], ["Ga", 0.5008, 0.2535, 0.3742], ["Ga", 0.7522, 0.0019, 0.3736], ["Ga", 0.5, 0.7516, 0.3734], ["Ga", 0.7513, 0.4973, 0.3739], ["P", 0.125, 0.125, 0.3274], ["P", 0.375, 0.375, 0.3274], ["P", 0.125, 0.625, 0.3274], ["P", 0.375, 0.875, 0.3274], ["P", 0.625, 0.125, 0.3274], ["P", 0.875, 0.375, 0.3274], ["P", 0.625, 0.625, 0.3274], ["P", 0.875, 0.875, 0.3274], ["Ga", 0.0, 0.0, 0.2806], ["Ga", 0.25, 0.25, 0.2806], ["Ga", 0.0, 0.5, 0.2806], ["Ga", 0.25, 0.75, 0.2806], ["Ga", 0.5, 0.0, 0.2806], ["Ga", 0.75, 0.25, 0.2806], ["Ga", 0.5, 0.5, 0.2806], ["Ga", 0.75, 0.75, 0.2806], ["P", 0.125, 0.375, 0.2338], ["P", 0.375, 0.125, 0.2338], ["P", 0.125, 0.875, 0.2338], ["P", 0.375, 0.625, 0.2338], ["P", 0.625, 0.375, 0.2338], ["P", 0.875, 0.125, 0.2338], ["P", 0.625, 0.875, 0.2338], ["P", 0.875, 0.625, 0.2338], ["Ga", 0.0, 0.25, 0.1871], ["Ga", 0.25, 0.0, 0.1871], ["Ga", 0.0, 0.75, 0.1871], ["Ga", 0.25, 0.5, 0.1871], ["Ga", 0.5, 0.25, 0.1871], ["Ga", 0.75, 0.0, 0.1871], ["Ga", 0.5, 0.75, 0.1871], ["Ga", 0.75, 0.5, 0.1871], ["P", 0.125, 0.125, 0.1403], ["P", 0.375, 0.375, 0.1403], ["P", 0.125, 0.625, 0.1403], ["P", 0.375, 0.875, 0.1403], ["P", 0.625, 0.125, 0.1403], ["P", 0.875, 0.375, 0.1403], ["P", 0.625, 0.625, 0.1403], ["P", 0.875, 0.875, 0.1403], ["Ga", 0.0028, 0.9962, 0.0949], ["Ga", 0.2469, 0.2587, 0.0918], ["Ga", 0.9922, 0.5027, 0.0905], ["Ga", 0.2513, 0.748, 0.094], ["Ga", 0.4952, 0.0059, 0.0925], ["Ga", 0.7493, 0.2511, 0.094], ["Ga", 0.4923, 0.5041, 0.0938], ["Ga", 0.7497, 0.7538, 0.0924], ["P", 0.1143, 0.3773, 0.0398], ["P", 0.3777, 0.1414, 0.0456], ["P", 0.1312, 0.8744, 0.0487], ["P", 0.3628, 0.6209, 0.0442], ["P", 0.6231, 0.3834, 0.0511], ["P", 0.8687, 0.1122, 0.0507], ["P", 0.6225, 0.8807, 0.0443], ["P", 0.8635, 0.6283, 0.042], ["Ga", 0.9988, 0.222, 0.003], ["Ga", 0.2448, 0.0176, 0.0038], ["Ga", 0.0126, 0.7416, 0.0027], ["Ga", 0.2185, 0.5148, 0.9903], ["Ga", 0.5281, 0.25, 0.0004], ["Ga", 0.7318, 0.0149, 0.9956], ["Ga", 0.508, 0.7403, 0.0039], ["Ga", 0.7104, 0.5164, 0.9971], ["Hf", 0.8601, 0.1501, 0.6323], ["O", 0.7333, 0.2705, 0.5342], ["O", 0.072, 0.4232, 0.895], ["O", 0.166, 0.2695, 0.7443], ["Hf", 0.3863, 0.8566, 0.5601], ["O", 0.1248, 0.849, 0.8382], ["O", 0.0035, 0.0191, 0.6181], ["O", 0.3859, 0.9284, 0.8843], ["O", 0.5203, 0.5613, 0.8665], ["O", 0.608, 0.8078, 0.8681], ["O", 0.5798, 0.6077, 0.9723], ["B", 0.8055, 0.3761, 0.5273], ["O", 0.1526, 0.9361, 0.9158], ["O", 0.925, 0.5798, 0.7887], ["Hf", 0.4293, 0.5957, 0.9198], ["O", 0.5268, 0.3295, 0.9438], ["B", 0.0684, 0.2376, 0.7141], ["O", 0.0207, 0.9888, 0.5328], ["Hf", 0.1516, 0.5882, 0.5594], ["O", 0.9512, 0.8801, 0.747], ["O", 0.6423, 0.6582, 0.4931], ["O", 0.206, 0.1657, 0.5177], ["O", 0.0179, 0.6521, 0.8629], ["B", 0.3307, 0.5526, 0.6778], ["O", 0.7666, 0.4241, 0.7326], ["B", 0.1488, 0.3703, 0.78], ["O", 0.4587, 0.8942, 0.6729], ["O", 0.8547, 0.0418, 0.6871], ["O", 0.4765, 0.78, 0.7826], ["O", 0.6588, 0.9944, 0.816], ["Hf", 0.3303, 0.3355, 0.6085], ["O", 0.024, 0.718, 0.5777], ["B", 0.6505, 0.4518, 0.7474], ["O", 0.4636, 0.2925, 0.5576], ["Hf", 0.36, 0.0309, 0.6487], ["Hf", 0.0169, 0.9371, 0.6861], ["O", 0.5981, 0.1048, 0.5018], ["O", 0.9851, 0.3123, 0.6955], ["O", 0.9612, 0.5932, 0.6866], ["Hf", 0.5998, 0.1499, 0.5764], ["O", 0.2533, 0.7372, 0.5323], ["O", 0.1408, 0.4827, 0.7518], ["O", 0.3324, 0.5242, 0.579], ["Hf", 0.9391, 0.4694, 0.7332], ["O", 0.6374, 0.1029, 0.7272], ["O", 0.7739, 0.74, 0.5767], ["Hf", 0.494, 0.9134, 0.8251], ["O", 0.7828, 0.4196, 0.9558], ["O", 0.1468, 0.6972, 0.7616], ["O", 0.4462, 0.7852, 0.945], ["Hf", 0.7524, 0.2697, 0.9234], ["O", 0.9091, 0.1858, 0.9494], ["B", 0.397, 0.8974, 0.9309], ["O", 0.125, 0.6454, 0.969], ["O", 0.1006, 0.5539, 0.4996], ["Hf", 0.9858, 0.0109, 0.9344], ["O", 0.3857, 0.1396, 0.7093], ["Hf", 0.2125, 0.0072, 0.8543], ["Hf", 0.9697, 0.1793, 0.8289], ["B", 0.4173, 0.5991, 0.6042], ["O", 0.2552, 0.9549, 0.593], ["O", 0.7848, 0.9656, 0.9374], ["O", 0.2868, 0.6795, 0.893], ["O", 0.3662, 0.9787, 0.9633], ["Hf", 0.6528, 0.6041, 0.5613], ["O", 0.6915, 0.2246, 0.6369], ["Hf", 0.1244, 0.7467, 0.9038], ["O", 0.0158, 0.3534, 0.7971], ["O", 0.532, 0.4759, 0.5223], ["O", 0.6613, 0.1593, 0.9788], ["O", 0.1655, 0.3765, 0.5757], ["Hf", 0.9417, 0.4793, 0.8519], ["O", 0.1346, 0.1699, 0.8798], ["Hf", 0.2386, 0.0826, 0.746], ["O", 0.6331, 0.5461, 0.7777], ["Hf", 0.0006, 0.7534, 0.7987], ["O", 0.6065, 0.2064, 0.8853], ["O", 0.5315, 0.5209, 0.6151], ["O", 0.856, 0.8572, 0.5001], ["O", 0.8602, 0.2984, 0.8659], ["O", 0.2162, 0.9552, 0.6944], ["O", 0.3727, 0.3684, 0.4877], ["B", 0.2003, 0.5955, 0.7462], ["O", 0.325, 0.4305, 0.6666], ["B", 0.4538, 0.3771, 0.5222], ["O", 0.3052, 0.4603, 0.9388], ["O", 0.5578, 0.3781, 0.7305], ["B", 0.0463, 0.3695, 0.5914], ["O", 0.5754, 0.6118, 0.6889], ["O", 0.1179, 0.0792, 0.7998], ["O", 0.4672, 0.1929, 0.6317], ["Hf", 0.5246, 0.7711, 0.7161], ["O", 0.4938, 0.9982, 0.5833], ["O", 0.7751, 0.0414, 0.5859], ["Hf", 0.9024, 0.6381, 0.6258], ["O", 0.0726, 0.1154, 0.7067], ["O", 0.8931, 0.3651, 0.4943], ["B", 0.6132, 0.5639, 0.6498], ["Hf", 0.7688, 0.9941, 0.7483], ["O", 0.107, 0.0988, 0.9816], ["O", 0.2355, 0.1806, 0.6239], ["Hf", 0.9006, 0.8837, 0.574], ["Hf", 0.759, 0.9204, 0.867], ["O", 0.8252, 0.791, 0.8287], ["O", 0.4771, 0.7022, 0.5785], ["O", 0.7299, 0.5643, 0.6335], ["O", 0.7808, 0.4814, 0.5494], ["O", 0.2324, 0.3649, 0.8162], ["Hf", 0.2255, 0.3342, 0.8827], ["O", 0.9764, 0.8256, 0.9494], ["O", 0.9252, 0.0236, 0.869], ["O", 0.3447, 0.0124, 0.8007], ["O", 0.3866, 0.24, 0.8898], ["O", 0.3996, 0.8921, 0.4933], ["Hf", 0.5556, 0.2267, 0.6946], ["Hf", 0.1348, 0.0989, 0.5728], ["O", 0.0011, 0.4854, 0.5993], ["O", 0.7789, 0.5445, 0.8685], ["O", 0.3075, 0.6007, 0.7208], ["O", 0.6808, 0.8389, 0.7303], ["O", 0.8609, 0.1202, 0.7837], ["Hf", 0.6618, 0.6376, 0.8347], ["B", 0.5035, 0.2551, 0.9046], ["O", 0.3594, 0.6416, 0.6458], ["O", 0.9196, 0.8181, 0.645], ["O", 0.9903, 0.256, 0.5947]]}, "structure_after_r2scan": {"lattice_angstrom": [[10.9, 0.0, 0.0], [0.0, 10.9, 0.0], [0.0, 0.0, 29.133]], "sites_fractional": [["Ga", 0.9738, 0.9661, 0.4728], ["Ga", 0.2624, 0.2525, 0.4694], ["Ga", 0.9916, 0.4792, 0.4635], ["Ga", 0.2775, 0.7732, 0.4707], ["Ga", 0.5065, 0.006, 0.4637], ["Ga", 0.7186, 0.2143, 0.4729], ["Ga", 0.5395, 0.5378, 0.4627], ["Ga", 0.7582, 0.7592, 0.4644], ["P", 0.1279, 0.3637, 0.4204], ["P", 0.3762, 0.1264, 0.4196], ["P", 0.1264, 0.8739, 0.4256], ["P", 0.3793, 0.631, 0.4229], ["P", 0.6317, 0.3725, 0.4227], ["P", 0.8711, 0.1169, 0.427], ["P", 0.629, 0.8782, 0.4185], ["P", 0.8778, 0.6228, 0.4209], ["Ga", 0.9969, 0.2444, 0.3758], ["Ga", 0.2484, 0.0001, 0.3751], ["Ga", 0.0034, 0.7489, 0.3751], ["Ga", 0.2499, 0.4984, 0.3759], ["Ga", 0.5013, 0.2539, 0.3744], ["Ga", 0.7531, 0.0026, 0.3736], ["Ga", 0.5008, 0.7525, 0.3735], ["Ga", 0.7525, 0.4983, 0.3741], ["P", 0.125, 0.125, 0.3274], ["P", 0.375, 0.375, 0.3274], ["P", 0.125, 0.625, 0.3274], ["P", 0.375, 0.875, 0.3274], ["P", 0.625, 0.125, 0.3274], ["P", 0.875, 0.375, 0.3274], ["P", 0.625, 0.625, 0.3274], ["P", 0.875, 0.875, 0.3274], ["Ga", 0.0, 0.0, 0.2806], ["Ga", 0.25, 0.25, 0.2806], ["Ga", 0.0, 0.5, 0.2806], ["Ga", 0.25, 0.75, 0.2806], ["Ga", 0.5, 0.0, 0.2806], ["Ga", 0.75, 0.25, 0.2806], ["Ga", 0.5, 0.5, 0.2806], ["Ga", 0.75, 0.75, 0.2806], ["P", 0.125, 0.375, 0.2338], ["P", 0.375, 0.125, 0.2338], ["P", 0.125, 0.875, 0.2338], ["P", 0.375, 0.625, 0.2338], ["P", 0.625, 0.375, 0.2338], ["P", 0.875, 0.125, 0.2338], ["P", 0.625, 0.875, 0.2338], ["P", 0.875, 0.625, 0.2338], ["Ga", 0.0, 0.25, 0.1871], ["Ga", 0.25, 0.0, 0.1871], ["Ga", 0.0, 0.75, 0.1871], ["Ga", 0.25, 0.5, 0.1871], ["Ga", 0.5, 0.25, 0.1871], ["Ga", 0.75, 0.0, 0.1871], ["Ga", 0.5, 0.75, 0.1871], ["Ga", 0.75, 0.5, 0.1871], ["P", 0.125, 0.125, 0.1403], ["P", 0.375, 0.375, 0.1403], ["P", 0.125, 0.625, 0.1403], ["P", 0.375, 0.875, 0.1403], ["P", 0.625, 0.125, 0.1403], ["P", 0.875, 0.375, 0.1403], ["P", 0.625, 0.625, 0.1403], ["P", 0.875, 0.875, 0.1403], ["Ga", 0.0026, 0.9962, 0.0947], ["Ga", 0.2473, 0.2577, 0.0916], ["Ga", 0.993, 0.5021, 0.0906], ["Ga", 0.2511, 0.7477, 0.0939], ["Ga", 0.495, 0.0061, 0.0922], ["Ga", 0.749, 0.2506, 0.094], ["Ga", 0.4929, 0.5033, 0.0936], ["Ga", 0.7495, 0.7533, 0.0925], ["P", 0.1149, 0.376, 0.0399], ["P", 0.3788, 0.1419, 0.0446], ["P", 0.131, 0.8741, 0.0482], ["P", 0.363, 0.6198, 0.0441], ["P", 0.6239, 0.3826, 0.0505], ["P", 0.8682, 0.112, 0.0503], ["P", 0.6224, 0.8799, 0.0444], ["P", 0.8639, 0.6272, 0.0424], ["Ga", 0.999, 0.221, 0.0025], ["Ga", 0.2451, 0.0163, 0.0032], ["Ga", 0.0129, 0.739, 0.0028], ["Ga", 0.2205, 0.5128, 0.99], ["Ga", 0.5292, 0.2509, 0.9988], ["Ga", 0.7321, 0.0136, 0.9954], ["Ga", 0.5086, 0.7385, 0.0039], ["Ga", 0.7137, 0.5156, 0.9967], ["Hf", 0.8637, 0.1528, 0.634], ["O", 0.7346, 0.2741, 0.5342], ["O", 0.0759, 0.4215, 0.8942], ["O", 0.1653, 0.2683, 0.7439], ["Hf", 0.39, 0.8578, 0.5611], ["O", 0.1256, 0.8463, 0.8385], ["O", 0.0047, 0.021, 0.6186], ["O", 0.3851, 0.9237, 0.8841], ["O", 0.5218, 0.5611, 0.8672], ["O", 0.6082, 0.8073, 0.8677], ["O", 0.5812, 0.6056, 0.9724], ["B", 0.8075, 0.379, 0.5271], ["O", 0.1521, 0.9336, 0.9161], ["O", 0.9248, 0.5781, 0.7888], ["Hf", 0.4317, 0.5923, 0.9208], ["O", 0.5355, 0.3281, 0.9411], ["B", 0.0678, 0.2356, 0.7139], ["O", 0.022, 0.9902, 0.5331], ["Hf", 0.1549, 0.5896, 0.5593], ["O", 0.9504, 0.8775, 0.747], ["O", 0.6419, 0.661, 0.4933], ["O", 0.2073, 0.1665, 0.5183], ["O", 0.0187, 0.6497, 0.8627], ["B", 0.3365, 0.5501, 0.6797], ["O", 0.7674, 0.4281, 0.7316], ["B", 0.1491, 0.3682, 0.7799], ["O", 0.4603, 0.8939, 0.6715], ["O", 0.8555, 0.0397, 0.6873], ["O", 0.4743, 0.7814, 0.7814], ["O", 0.6579, 0.9905, 0.8146], ["Hf", 0.3341, 0.3355, 0.6093], ["O", 0.0272, 0.7181, 0.5772], ["B", 0.6514, 0.4534, 0.7474], ["O", 0.4653, 0.2934, 0.5577], ["Hf", 0.3593, 0.0313, 0.6499], ["Hf", 0.017, 0.9358, 0.6867], ["O", 0.6011, 0.1071, 0.5017], ["O", 0.9832, 0.3091, 0.6951], ["O", 0.9661, 0.5915, 0.6858], ["Hf", 0.6041, 0.1502, 0.5768], ["O", 0.2573, 0.7375, 0.5328], ["O", 0.1418, 0.4812, 0.7521], ["O", 0.3362, 0.5257, 0.5808], ["Hf", 0.9402, 0.4697, 0.7329], ["O", 0.6401, 0.1036, 0.7261], ["O", 0.776, 0.7419, 0.5763], ["Hf", 0.4929, 0.9115, 0.8248], ["O", 0.788, 0.4181, 0.9559], ["O", 0.1472, 0.6955, 0.7615], ["O", 0.449, 0.7825, 0.9448], ["Hf", 0.753, 0.2685, 0.9237], ["O", 0.9084, 0.1832, 0.9491], ["B", 0.3978, 0.8938, 0.9308], ["O", 0.1249, 0.6426, 0.9693], ["O", 0.1036, 0.5548, 0.4997], ["Hf", 0.985, 0.0072, 0.9349], ["O", 0.3864, 0.1397, 0.71], ["Hf", 0.2128, 0.0047, 0.8547], ["Hf", 0.9699, 0.1768, 0.8293], ["B", 0.4223, 0.599, 0.6058], ["O", 0.2583, 0.9562, 0.5933], ["O", 0.7841, 0.963, 0.9373], ["O", 0.2867, 0.675, 0.8947], ["O", 0.367, 0.9751, 0.9631], ["Hf", 0.6546, 0.6065, 0.5615], ["O", 0.6941, 0.225, 0.6377], ["Hf", 0.1248, 0.7434, 0.9044], ["O", 0.0161, 0.351, 0.7965], ["O", 0.5343, 0.4771, 0.5224], ["O", 0.6614, 0.1578, 0.9784], ["O", 0.1699, 0.378, 0.576], ["Hf", 0.9428, 0.4767, 0.8521], ["O", 0.1369, 0.1682, 0.8799], ["Hf", 0.2392, 0.0828, 0.7468], ["O", 0.6343, 0.546, 0.7783], ["Hf", 0.0013, 0.7514, 0.7993], ["O", 0.6108, 0.1989, 0.8838], ["O", 0.5363, 0.5199, 0.6157], ["O", 0.8566, 0.8598, 0.5001], ["O", 0.8616, 0.2978, 0.8659], ["O", 0.2181, 0.9554, 0.6951], ["O", 0.3759, 0.3698, 0.4876], ["B", 0.2019, 0.5936, 0.7469], ["O", 0.3315, 0.4287, 0.6678], ["B", 0.456, 0.3781, 0.5225], ["O", 0.3084, 0.4545, 0.9393], ["O", 0.5593, 0.3791, 0.7306], ["B", 0.0502, 0.3698, 0.5912], ["O", 0.5825, 0.6107, 0.6894], ["O", 0.1174, 0.0765, 0.8], ["O", 0.4694, 0.1915, 0.6318], ["Hf", 0.5224, 0.7685, 0.7152], ["O", 0.4996, 0.9982, 0.5813], ["O", 0.7781, 0.0447, 0.5862], ["Hf", 0.9067, 0.6384, 0.6253], ["O", 0.0728, 0.1137, 0.7065], ["O", 0.894, 0.3661, 0.4936], ["B", 0.6188, 0.5627, 0.6501], ["Hf", 0.7678, 0.9917, 0.7483], ["O", 0.1056, 0.0965, 0.9815], ["O", 0.2371, 0.1819, 0.6243], ["Hf", 0.9003, 0.8866, 0.5743], ["Hf", 0.7576, 0.9207, 0.8669], ["O", 0.8256, 0.7911, 0.8288], ["O", 0.48, 0.7028, 0.5801], ["O", 0.7346, 0.5649, 0.633], ["O", 0.7839, 0.4854, 0.5485], ["O", 0.2332, 0.3616, 0.8159], ["Hf", 0.2284, 0.3311, 0.8825], ["O", 0.9753, 0.8218, 0.9493], ["O", 0.9256, 0.0222, 0.8693], ["O", 0.3451, 0.0127, 0.8009], ["O", 0.3908, 0.2371, 0.8887], ["O", 0.4023, 0.8928, 0.4939], ["Hf", 0.5555, 0.2276, 0.695], ["Hf", 0.136, 0.0997, 0.5735], ["O", 0.0034, 0.4849, 0.5988], ["O", 0.7802, 0.5435, 0.869], ["O", 0.3111, 0.5981, 0.7225], ["O", 0.6779, 0.8382, 0.7291], ["O", 0.8613, 0.1161, 0.7843], ["Hf", 0.6638, 0.6366, 0.8354], ["B", 0.5086, 0.2509, 0.9025], ["O", 0.3671, 0.6404, 0.6482], ["O", 0.9231, 0.8181, 0.6445], ["O", 0.9943, 0.2566, 0.5942]]}, "definitions": "The barrier for holes is the channel's valence edge less the insulator's, and that for electrons is the insulator's conduction edge less the channel's. By our own rule, the glass's valence edge passes over one filled level for every 20 anions, which in oxides usually puts it 0.2 to 0.7 eV under the highest, and with nitrogen can put it further. Its conduction edge passes over up to as many empty levels that are spread over fewer than ten atoms.", "run_times": ["r²SCAN and HSE06 on the channel's crystal in our DFT code (8 atoms): 15 s on 16 vCPUs (AMD EPYC).", "melt, quench and vibrations of the glass with PET-MAD, 6 runs (114 atoms): 2,538 to 2,713 s each on 4 vCPUs (AMD EPYC).", "r²SCAN relaxation of the glass in our DFT code, 6 runs (114 atoms): 170 to 969 s each on 16 vCPUs (AMD EPYC, Intel Xeon).", "levels of the glass in our DFT code, once with HSE06 and twice with dielectric-dependent PBE0, 6 runs (114 atoms): 505 to 909 s each on 16 vCPUs (AMD EPYC, Intel Xeon).", "melt and quench of the insulator on the channel with PET-MAD, 10 runs (214 atoms): 488 to 1,560 s each on 16 vCPUs (AMD EPYC, Intel Xeon).", "r²SCAN relaxation of the stack in our DFT code, 10 runs (214 atoms): 179 to 693 s each on 16 vCPUs (AMD EPYC, Intel Xeon)."]}